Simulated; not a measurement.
{"series": "Ir(MeCp)(chd)* + O* → Ir(cyclo[CH2CHCHCHCHCH])(MeCp)* + OH* (MeCp is methylcyclopentadienyl, C6H7) (chd is 1,3-cyclohexadiene, C6H8) on Ir(211)", "what_changes": "the layer that covers the face", "about": "These values are gathered from the members' own records, and the series may have further members that aren't given here. A pair of members is compared in the methods that have both. The methods disagree on it if two put it in opposite orders, each by more than any stated margin, and it's otherwise too close to tell if one is within that margin. Signs are counted likewise. A percentage is null where the mean size is within the margin. Agreement between methods doesn't show that they're right.", "quantities": [{"quantity": "the top above the reactants, in eV", "methods_and_checks": ["Plane-wave PAW DFT. rev-vdW-DF2 made the structures and vibrations, from starts that learned potentials proposed, and r²SCAN+rVV10, optB88-vdW and RPBE are single points on those structures. optB88-vdW is close kin to rev-vdW-DF2, so their agreement shows little. RPBE has no dispersion, so it binds large fragments too weakly, to the slab and to each other. A star marks what is adsorbed. Energies are electronic, with no zero-point energy unless they say so. PET-MAD ran with D3 dispersion. A covered cell keeps its whole layer, and no barrier to getting through that is counted. Against 15 barriers of small molecules on Ru, Rh, Ir and NiAl, derived from measurements (three are those of functionals that match molecular beams, one of them RPBE), the mean absolute error was 0.41 eV (46% of the mean size) in rev-vdW-DF2, 0.50 (55%) in r²SCAN+rVV10, 0.35 (39%) in optB88-vdW and 0.16 (18%) in RPBE. On average rev-vdW-DF2 put the 7 from the gas 0.56 eV (77%) too low, the 5 splittings on the surface 0.29 eV (31%) too low and the 3 recombinations 0.28 eV (22%) too high. In rev-vdW-DF2, 29 differences between them of over 0.2 eV (0.87 on average) were 58% off, and 86% had the right sign. So rev-vdW-DF2 missed our pass mark (0.2 eV and 25%, with differences under 50% off and 85% right in sign). RPBE met it. Trends between faces are barely tested. No measured case had a halogen, a precursor or a large ligand, or was on Mo or a silicide. That check is of clean faces. Among spectators only two values were checked, water's binding among O on Ru and CO's barrier to burning among O on Rh (with 0.44 of a layer, against the measured 0.5), and the mean absolute error was 0.18 eV (20% of the mean size) in rev-vdW-DF2, 0.33 (37%) in r²SCAN+rVV10, 0.18 (21%) in optB88-vdW and 0.27 (30%) in RPBE. These are too few for a pass."], "members": [{"member": "none", "rev-vdW-DF2": 1.8, "r²SCAN+rVV10": 1.8, "optB88-vdW": 1.92, "RPBE": 2.12}, {"member": "O*, 14 in the cell, or 7.7 a nm²", "note": "Its own record lists doubts.", "rev-vdW-DF2": 1.4, "r²SCAN+rVV10": 1.12, "optB88-vdW": 1.64, "RPBE": 2.31}], "agreement": {"margin": 0.05, "all methods but RPBE": {"on_each_member's_sign": {"agree": 2, "disagree": 0}, "on_each_pair's_order": {"agree": 1, "disagree": 0}}, "all methods": {"on_each_member's_sign": {"agree": 2, "disagree": 0}, "on_each_pair's_order": {"agree": 0, "disagree": 1}}, "r²SCAN+rVV10 against rev-vdW-DF2": {"on_each_member's_sign": {"agree": 2, "disagree": 0}, "on_each_pair's_order": {"agree": 1, "disagree": 0}, "mean_difference": -0.14, "mean_absolute_difference_as_percent_of_the_mean_size": 8.7, "mean_absolute_difference_in_changes_between_members_as_percent_of_their_mean_size": 70.0}, "optB88-vdW against rev-vdW-DF2": {"on_each_member's_sign": {"agree": 2, "disagree": 0}, "on_each_pair's_order": {"agree": 1, "disagree": 0}, "mean_difference": 0.18, "mean_absolute_difference_as_percent_of_the_mean_size": 11.2, "mean_absolute_difference_in_changes_between_members_as_percent_of_their_mean_size": 30.0}, "RPBE against rev-vdW-DF2": {"on_each_member's_sign": {"agree": 2, "disagree": 0}, "on_each_pair's_order": {"agree": 0, "disagree": 1}, "mean_difference": 0.615, "mean_absolute_difference_as_percent_of_the_mean_size": 38.4, "mean_absolute_difference_in_changes_between_members_as_percent_of_their_mean_size": 147.5}}}]}